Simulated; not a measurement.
{"formula": "Y3NbFe8", "space_group": "R3m", "property": "relaxed structure and formation energy", "method": {"name": "r²SCAN", "program": "dft", "known_error": "On magnetic metals in our tests, it missed measured formation enthalpies by 0.08 eV per atom and volumes by 2% on average. Its competing phases and elements may have used any of our builds. Put on one zero, their energies agreed within 0.13 meV per atom in nine of ten, but about one magnetic run in fifty ended in another state."}, "notes": ["A learned potential took the relaxation's first steps, and DFT finished it. No distortion of lower symmetry was looked for, except any that an order of spins or orbitals brings, so the crystal may be unstable against one.", "The hull is built from a list of measured and predicted phases of these elements, in the same method. Most of those were relaxed by a learned potential and then loosely by DFT, which in a few left the potential's cell as it was.", "In our tests the cohesive energies of 22 transition metals missed by 0.4 eV per atom on average, and a compound carries its elements' errors in proportion.", "The states at the Fermi level are averaged over about 0.1 eV.", "A label such as Y1 counts that element's sites, in the structure's order.", "The formation energy is relative to hcp Y (ferromagnetic in r²SCAN, unlike the real metal; the moments lower that metal by about 40 meV per Y atom), bcc Nb and ferromagnetic bcc Fe.", "Our list of phases has no other structure of this formula, so none was compared.", "r²SCAN puts the magnetic metals Cr, Fe and Co too low in energy beside many of their compounds, so one that has been made can seem unstable, most of all where that element is among its competing phases. In our tests, the formation energies of CoSb, Co₂P, Zr₂Co, HfCo₂, FeGe, FeSi and Cr₃Si lay about 0.1 to 0.2 eV per atom above measured ones, but those of Pt's alloys with Cr or Fe (CrPt₃, FePt, FePt₃ and Fe₃Pt) lay about as far below.", "r²SCAN can give a metal moments that are too large, or that the real one lacks, and can choose the wrong order."], "structure": {"cell": {"a": 5.126, "c": 25.099}, "sites": [["Y", "3a", 0, 0, 0], ["Y", "3a", 0, 0, 0.1258], ["Y", "3a", 0, 0, 0.5021], ["Nb", "3a", 0, 0, 0.6264], ["Fe", "3a", 0, 0, 0.313], ["Fe", "3a", 0, 0, 0.8133], ["Fe", "9b", 0.166, 0.834, 0.8987], ["Fe", "9b", 0.1679, 0.8321, 0.3941]], "relaxed_in": "r²SCAN", "before_relaxation": {"source": "a calculated one from the Alexandria database", "space_group": "R3m", "cell": {"a": 5.073, "c": 24.861}, "sites": [["Y", "3a", 0, 0, 0], ["Y", "3a", 0, 0, 0.1258], ["Y", "3a", 0, 0, 0.5019], ["Nb", "3a", 0, 0, 0.6258], ["Fe", "3a", 0, 0, 0.3128], ["Fe", "3a", 0, 0, 0.8132], ["Fe", "9b", 0.1659, 0.8341, 0.8991], ["Fe", "9b", 0.1684, 0.8316, 0.3938]]}}, "values": {"formation_energy_eV_per_atom": 0.032, "energy_above_hull_meV_per_atom": 51, "cohesive_energy_eV_per_atom": 4.64, "band_gap_eV": 0.0, "states_at_fermi_level_per_eV_per_atom": 0.29, "unenhanced_sommerfeld_coefficient_mJ_per_K2_per_mol_of_atoms": 0.68, "density_g_per_cm3": 7.03, "volume_Å3_per_atom": 15.86, "magnetic_order": "ferrimagnetic", "kind_of_order_is_decided_in_this_method": true, "net_moment_μB_per_formula_unit": 14.13, "dimensions_of_bonding": 3, "is_polar": true, "nearest_neighbours_Å": {"Fe–Fe": 2.52, "Nb–Fe": 2.93, "Y–Fe": 2.94}, "neighbours": {"Y1": "12 Fe (3 at 2.94, 6 at 2.98 and 3 at 3.00 Å), 3 Nb at 3.13 Å and 1 Y at 3.16 Å", "Y2": "12 Fe (3 at 3.01, 6 at 3.04 and 3 at 3.05 Å) and 4 Y (3 at 3.15 and 1 at 3.16 Å)", "Y3": "12 Fe (3 at 3.01, 6 at 3.02 and 3 at 3.09 Å), 1 Nb at 3.12 Å and 3 Y at 3.15 Å", "Nb": "12 Fe (3 at 2.93, 6 at 2.99 and 3 at 3.00 Å) and 4 Y (1 at 3.12 and 3 at 3.13 Å)", "Fe1": "6 Fe at 2.52 Å, 3 Nb at 3.00 Å and 3 Y at 3.00 Å [icosahedron]", "Fe2": "6 Fe (3 at 2.60 and 3 at 2.61 Å) and 6 Y at 3.01 Å [icosahedron]", "Fe3": "6 Fe at 2.52 to 2.60 Å, 4 Y (1 at 2.94, 2 at 3.02 and 1 at 3.05 Å) and 2 Nb at 2.99 Å [icosahedron]", "Fe4": "6 Fe at 2.52 to 2.61 Å, 1 Nb at 2.93 Å and 5 Y (2 at 2.98, 2 at 3.04 and 1 at 3.09 Å) [icosahedron]"}, "lowest_mixture_of_other_formulas": [{"formula": "Y6Fe23", "space_group": "Fm-3m", "share_of_atoms": 0.718, "formation_energy_eV_per_atom": -0.017, "structure_is_from": "the Materials Project"}, {"formula": "Nb6Fe7", "space_group": "R-3m", "share_of_atoms": 0.181, "formation_energy_eV_per_atom": -0.033, "structure_is_from": "the Materials Project"}, {"formula": "Y", "share_of_atoms": 0.101}], "energy_above_that_mixture_meV_per_atom": 51}, "run_times": {"relaxation_and_ground_state": ["The learned potential PET-OMat, first guess at the structure, which DFT may not use (12 atoms): 15 s on 4 vCPUs (AMD EPYC).", "r²SCAN single point (12 atoms, 64 k-points, spin-polarised): 43 s on 4 vCPUs (AMD EPYC).", "r²SCAN relaxation, 4 runs (12 atoms, spin-polarised): from 28 s (256 k-points, 6 steps) to 3.8 min (242 k-points, 9 steps) on 16 vCPUs (AMD EPYC), summing to 8.6 min.", "r²SCAN single point, 18 runs (12 atoms, 196 k-points, light settings): from 16 s to 68 s (spin-polarised) on 4 vCPUs (AMD EPYC), summing to 10 min.", "r²SCAN single point, 45 runs (spin-polarised): from 12 s to 78 s (both of those: 24 atoms, 98 k-points, light settings) on 16 vCPUs (AMD EPYC), summing to 19 min.", "r²SCAN single point with band energies (12 atoms, 500 k-points, bands at 150 k-points, spin-polarised): 44 s on 16 vCPUs (AMD EPYC).", "Together these used 8.4 vCPU-hours."]}}